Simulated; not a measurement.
{"formula": "CoTi(SO4)3", "space_group": "Cc", "property": "orbital make-up of the electronic states", "method": {"name": "r²SCAN+U (U = 2.3 eV on Co and 1.4 eV on Ti), with Löwdin's projections of the states", "program": "our DFT code", "known_error": "In our tests on eleven compounds of Cr to Ni, VASP's U, which acts on other orbitals than our DFT code's, gave the d states 1 to 9 points more of the valence edge, in one made the lowest empty state another band's, and moved the d states' centre up by up to 0.4 eV and the anion's p down by up to 0.6 in the five where those were compared, while another choice of orbitals often changes a share by 10 to 60% of itself."}, "notes": ["Our DFT code projects the states on free atoms' orbitals, made orthogonal by Löwdin's method, and our own script averages over energy, so counts and shares are approximate.", "A shell's centre is the mean energy of the middle 80% of its filled states, over all its element's atoms, and its marks are the means around their 10% and 90% points. Its count includes its share of the bonds, so a formally empty shell has one too.", "What a shell has below the lowest energy that is counted, as in the 2s bands of N, O and F, is left out, so its count can be short.", "Energies are from the valence-band top, and states are counted down to −12 eV. A shell may have gaps between its marks, so its centre is a mean and needn't be a level. Weight in a distant band can pull a mark far out, and the centre too.", "The U lowers the filled states of the shell that it acts on and raises the empty ones, so these figures depend on its size.", "The shares of the highest filled and the lowest empty state are means over any states that are degenerate with them. Those within 0.3 eV can differ, since a flatter band nearby can outweigh that state.", "The rest of the states lies in shells that aren't named, such as most elements' outer s, or in no orbital, as between the atoms. Most metals' empty p shells aren't projected on, so their neighbours' counts and shares take in part of that weight.", "The remaining notes are on the crystal's structure and ground state.", "In our tests on oxides, the gap in r²SCAN with a U missed measured ones by 0.5 eV on average, and was about as often too wide as too narrow.", "r²SCAN+U can choose the wrong magnetic order, or give one to a crystal that really has none.", "With a U, an order of the d orbitals can distort a crystal far more than it really does."], "caution": "The crystal's structure or ground state is in some doubt; see the notes after the results.", "values": {"filled_shells": {"Co 3d": {"electrons_per_atom": 7.1, "centre_eV": -2.15, "lower_mark_eV": -5.3, "upper_mark_eV": -0.1}, "Ti 3d": {"electrons_per_atom": 1.9, "centre_eV": -4.92, "lower_mark_eV": -9.5, "upper_mark_eV": -1.7}, "S 3p": {"electrons_per_atom": 1.2, "centre_eV": -6.98, "lower_mark_eV": -8.1, "upper_mark_eV": -3.5}, "O 2p": {"electrons_per_atom": 4.9, "centre_eV": -3.75, "lower_mark_eV": -8.0, "upper_mark_eV": -1.1}}, "shares_within_0.3_eV_of_the_valence_band_top_percent": {"Co 3d": 71, "O 2p": 26, "Ti 3d": 1, "the rest": 1}, "shares_within_0.3_eV_of_the_conduction_band_bottom_percent": {"Ti 3d": 80, "O 2p": 15, "S 3p": 1, "the rest": 3}, "shares_of_the_highest_filled_state_percent": {"Co 3d": 68, "O 2p": 30, "the rest": 1}, "shares_of_the_lowest_empty_state_percent": {"Ti 3d": 81, "O 2p": 12, "S 3p": 2, "the rest": 4}}, "structure": {"cell": {"a": 14.336, "b": 8.211, "c": 9.217, "beta": 121.42}, "sites": [["Co", "4a", 0, 0.2469, 0], ["Ti", "4a", 0.1959, 0.2499, 0.5853], ["S", "4a", 0.1009, 0.0404, 0.7925], ["S", "4a", 0.2399, 0.3956, 0.2905], ["S", "4a", 0.452, 0.1109, 0.7898], ["O", "4a", 0.0155, 0.06, 0.1607], ["O", "4a", 0.0395, 0.2932, 0.4375], ["O", "4a", 0.0566, 0.1707, 0.8436], ["O", "4a", 0.1673, 0.2804, 0.1617], ["O", "4a", 0.1702, 0.1106, 0.7302], ["O", "4a", 0.1797, 0.0617, 0.4431], ["O", "4a", 0.2076, 0.434, 0.725], ["O", "4a", 0.2263, 0.3896, 0.4417], ["O", "4a", 0.3507, 0.21, 0.7322], ["O", "4a", 0.3526, 0.369, 0.3412], ["O", "4a", 0.439, 0.0476, 0.3439], ["O", "4a", 0.474, 0.1008, 0.6534]], "relaxed_in": "r²SCAN+U (U = 2.3 eV on Co and 1.4 eV on Ti)", "starting_structure": "a guess, made by putting other elements into another crystal's structure, and relaxing or resizing it with learned potentials"}, "ground_state": {"method": "r²SCAN+U", "program": "our DFT code", "energy_above_hull_meV_per_atom": 0, "magnetic_order": "antiferromagnetic"}, "notes_on_the_results": {"notes": ["The remaining notes are on the crystal's structure and ground state.", "The crystal's relaxation began in space group R3c with 34 atoms in the primitive cell, and didn't keep that symmetry.", "The electrons with a U may settle in several states, and this is the lowest that a search found in this cell."]}, "run_times": {"this_property": ["Our DFT code, r²SCAN+U single point with density of states (34 atoms, 4×4×4 k-mesh, 8×8×8 k-mesh for the density of states, spin-polarised): 8.9 min on 16 vCPUs (AMD EPYC)."]}}